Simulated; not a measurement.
{"formula": "Mg3CrRh4", "space_group": "P4/mmm", "property": "electric field gradients and quadrupole couplings", "method": {"name": "r²SCAN", "program": "dft", "known_error": "In our tests on 74 crystals, none a known magnet or with a U, 83 quadrupole couplings lay typically 10% from the measured ones, but small ones can be far off, and in four salts with nearly degenerate d orbitals Fe's Mössbauer splittings were mostly 1.6 to 3 times too large."}, "notes": ["The gradients are for atoms at rest. Vzz is the tensor's principal value of largest size. A coupling is the size of eQVzz/h, for the isotope's tabulated quadrupole moment Q (Stone, IAEA, INDC(NDS)-0833, 2021). A site's number counts its element's sites in the structure's order.", "The gradients are those of the magnetic state, whose order, uneven filling of the orbitals or slight distortion can give a site a gradient or an asymmetry that the structure's symmetry forbids. Where it makes a site's atoms differ, the largest is given. An NQR line leaves out the hyperfine field of that order, which would split it.", "The remaining notes are on the crystal's structure and ground state.", "r²SCAN puts the magnetic metals Cr, Fe and Co too low in energy beside many of their compounds, so one that has been made can seem unstable, most of all where that element is among its competing phases.", "r²SCAN can give a metal moments that are too large, or that the real one lacks, and can choose the wrong order."], "caution": "Some of these results are doubtful; see the notes after them.", "values": {"sites": {"Mg1": {"Vzz_1e21_V_per_m2": -0.05, "asymmetry": 0.2, "Vzz_axis": "along c", "isotope": "25Mg", "quadrupole_coupling_size_MHz": 0.251, "highest_NQR_line_MHz": 0.075}, "Mg2": {"Vzz_1e21_V_per_m2": 0.07, "asymmetry": 0.69, "Vzz_axis": "along c", "isotope": "25Mg", "quadrupole_coupling_size_MHz": 0.314, "highest_NQR_line_MHz": 0.087}, "Cr": {"Vzz_1e21_V_per_m2": -1.19, "asymmetry": 0.4, "isotope": "53Cr", "quadrupole_coupling_size_MHz": 4.32, "highest_NQR_line_MHz": 2.22}, "Rh1": {"Vzz_1e21_V_per_m2": 1.79, "asymmetry": 0.12}, "Rh2": {"Vzz_1e21_V_per_m2": -3.82, "asymmetry": 0.13}}}, "structure": {"cell": {"a": 3.058, "c": 12.35}, "sites": [["Mg", "1a", 0, 0, 0], ["Mg", "2g", 0, 0, 0.2498], ["Cr", "1b", 0, 0, 0.5], ["Rh", "2h", 0.5, 0.5, 0.1264], ["Rh", "2h", 0.5, 0.5, 0.3836]], "relaxed_in": "r²SCAN", "starting_structure": "a calculated one from the Alexandria database"}, "ground_state": {"method": "r²SCAN", "program": "dft", "energy_above_hull_meV_per_atom": 19, "magnetic_order": "antiferromagnetic"}, "notes_on_the_results": {"notes": ["At Mg1, a coarser mesh of k-points changes the gradient by 16%.", "At Mg2, a coarser mesh of k-points changes the gradient by 11%.", "At Cr, Rh1 and Rh2, a coarser mesh of k-points may change the gradient by up to a quarter, or by 0.04 × 10²¹ V/m² where it is small.", "The remaining notes are on the crystal's structure and ground state.", "The crystal lies 19 meV per atom above another structure of this formula, one from our own calculations in space group P4/mmm too but with its atoms arranged differently."]}, "run_times": {"this_property": ["r²SCAN single point with electric field gradients, 2 runs (16 atoms, spin-polarised): 73 s (390 k-points) and 1.8 min (840 k-points) on 16 vCPUs (AMD EPYC)."]}}